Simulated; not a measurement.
{"formula": "Mn3O(PO4)3", "space_group": "P2_1/m", "property": "Bader charges", "method": {"name": "r²SCAN+U (U = 1.7 eV on Mn), with Bader's analysis of the density", "program": "our DFT code", "known_error": "In our tests on over 100 crystals, our DFT code's and VASP's mean charges of an element differed by 0.01 e in the median, and by about 0.3 e at most, in perchlorates, where our DFT code's match a calculation with all the electrons."}, "notes": ["Sites are numbered by element in the order of the structure's list, and are given only where an element's atoms differ by 0.05 e or more.", "A Bader charge is not an oxidation state: in a salt it's usually smaller, and in an alloy it also counts how the atoms share the space.", "Our own script averages the atoms' charges, and gives any maximum of the density on a bond between two like atoms of a non-metal or metalloid to those atoms.", "Electrons between the atoms, as in an electride, count as an atom's unless the density has a maximum there.", "The remaining notes are on the crystal's structure and ground state.", "r²SCAN+U can choose the wrong magnetic order, or give one to a crystal that really has none."], "caution": "The crystal's structure or ground state is in some doubt; see the notes after the results.", "structure": {"cell": {"a": 7.281, "b": 6.099, "c": 10.342, "beta": 100.28}, "sites": [["Mn", "2a", 0, 0, 0], ["Mn", "2e", 0.237, 0.25, 0.5493], ["Mn", "2e", 0.6261, 0.25, 0.8073], ["P", "2e", 0.2713, 0.25, 0.2273], ["P", "2e", 0.3041, 0.25, 0.8841], ["P", "2e", 0.7835, 0.25, 0.5299], ["O", "2e", 0.0827, 0.25, 0.1165], ["O", "2e", 0.2103, 0.25, 0.3581], ["O", "2e", 0.3513, 0.25, 0.7427], ["O", "2e", 0.5075, 0.25, 0.9579], ["O", "2e", 0.6518, 0.25, 0.6322], ["O", "2e", 0.8746, 0.25, 0.9026], ["O", "2e", 0.9851, 0.25, 0.5987], ["O", "4f", 0.1967, 0.0432, 0.9094], ["O", "4f", 0.2693, 0.5515, 0.5605], ["O", "4f", 0.3797, 0.053, 0.1935]], "relaxed_in": "r²SCAN+U (U = 1.7 eV on Mn)", "starting_structure": "a calculated one from the Materials Project"}, "values": {"mean_charges_e": {"Mn": 2.04, "P": 3.89, "O": -1.37}, "charges_of_unlike_sites_e": {"Mn1": 2.06, "Mn2": 1.97, "Mn3": 2.1, "O1": -1.32, "O2": -1.49, "O3": -1.37, "O4": -1.32, "O5": -1.41, "O6": -1.01, "O7": -1.49, "O8": -1.37, "O9": -1.42, "O10": -1.41}, "mean_basin_volumes_Å3": {"Mn": 7.5, "P": 2.8, "O": 14.6}}, "ground_state": {"method": "r²SCAN+U", "program": "our DFT code", "energy_above_hull_meV_per_atom": 61, "magnetic_order": "ferromagnetic", "kind_of_order_is_decided_in_this_method": false}, "notes_on_the_results": {"notes": ["The basins leave out 2% of the cell, where the density is under 0.001 electrons per bohr³.", "The remaining notes are on the crystal's structure and ground state.", "The magnetic order is undecided, since the lowest states are too close to rank with confidence.", "The crystal comes out as a metal with its U, which suits insulators: a U favours moments, and an order of charges or orbitals that would open a gap can be missed."]}, "run_times": {"this_property": ["Our DFT code, r²SCAN+U single point with Bader charges (38 atoms, 192 k-points, spin-polarised): 2.6 min on 16 vCPUs (AMD EPYC)."]}}